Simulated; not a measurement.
{"formula": "YOF", "space_group": "R-3m", "property": "phonon-limited carrier mobility", "of": {"carriers": "electrons"}, "method": {"name": "Iterated Boltzmann equation with all phonons and electron–phonon matrix elements in PBEsol at the structure given, dipoles and quadrupoles included, on bands that our own script fitted to HSE06's, without spin–orbit coupling", "program": "ABINIT 10.8.3, and our DFT code for HSE06's bands"}, "notes": ["Values without an axis are means over directions.", "The remaining notes are on the crystal's structure and ground state.", "The gap in r²SCAN is typically 20 to 30% too narrow, by our tests."], "caution": "Some of these results are doubtful; see the notes after them.", "structure": {"cell": {"a": 3.797, "c": 18.904}, "sites": [["Y", "6c", 0, 0, 0.2415], ["O", "6c", 0, 0, 0.1213], ["F", "6c", 0, 0, 0.3695]], "relaxed_in": "r²SCAN", "starting_structure": "a measured one from the Crystallography Open Database"}, "values": {"drift_mobility_300K_cm2_per_V_s": 9.4, "drift_mobility_by_axis_300K_cm2_per_V_s": {"a": 14, "c": 0.058}, "weighted_mobility_300K_cm2_per_V_s": 110, "diffusion_coefficient_300K_cm2_per_s": 0.24, "momentum_relaxation_time_300K_fs": 7.1, "acoustic_branches_share_of_resistance_to_nearest_5_percent": null, "conductivity_mass_300K_in_electron_masses": 1.3, "density_of_states_mass_of_all_valleys_300K_in_electron_masses": 5.2, "effective_density_of_states_300K_1e19_per_cm3": 30, "modelled_seebeck_coefficient_at_1e18_per_cm3_300K_microvolt_per_K": -620, "modelled_highest_power_factor_300K_microwatt_per_cm_K2": 7.3, "electronic_permittivity": 3.1, "static_permittivity": 13.3, "highest_phonon_energy_meV": 75}, "ground_state": {"method": "r²SCAN", "program": "our DFT code", "energy_above_hull_meV_per_atom": 0, "magnetic_order": "none"}, "notes_on_the_results": {"notes": ["Along at least one direction, the mobility isn't converged.", "The power factor isn't converged with the carriers' mesh of wavevectors.", "The electrons lie in valleys near k = (0.33, 0.34, 0.5) in the cell's reciprocal vectors. The band's next minimum is 0.55 eV further from the gap, in one valley at Γ. The valleys' places and number are PBEsol's.", "Along the carriers' heaviest direction the conductivity mass is over 50 mₑ.", "The acoustic phonons (the three lowest branches) cause about 5% of the resistance, as found by a run with them alone.", "The permittivities are PBEsol's, with its gap widened by 1.71 eV, as much as HSE06 widens it between PBEsol's edges. 1/ε∞ − 1/ε₀, together with the polar phonons' energy, sets how strongly those of long wavelength scatter. At shorter wavelengths the scattering keeps more of PBEsol's own screening.", "The Seebeck coefficient and the power factor are from a model with these carriers alone, in which the conductivity is a power of the energy, fitted to the Boltzmann equation's solution. The power factor is the highest within the doping that the model covers, at about 2 × 10²⁰ per cm³. The model leaves out scattering by dopants, screening by their carriers, and phonon drag. In our tests on 19 samples of seven crystals, within the doping that it covers, it gave 0.3 to 1.4 times the measured Seebeck coefficients, and typically 0.8 times. It gave 1.2 to 6 times four measured power factors. Whether a crystal with so wide a gap can be doped that far isn't calculated. With a third as many wavevectors the power factor is 114% higher, so it isn't converged and is probably too high.", "With PBEsol's own bands (conductivity mass 1.2 mₑ) and electronic permittivity (3.5), the mobility would be about the same. With a third as many wavevectors for the carriers, the mobility is 17% higher, so a finer mesh would probably lower it further. That is for the mean. The coarser mesh gives 17 in the basal plane and 0.073 along c, so the mobility isn't converged along c. That coarser mesh, or one like it, gave the acoustic phonons' share and the values on PBEsol's own bands, which may be far off, so the share isn't among the values.", "The electrons are scattered so strongly that they may be trapped as polarons and hop. Their mobility would then be far lower than this.", "So large a static permittivity rests on soft harmonic phonons, in a functional that didn't relax the structure, and may be far off. Seven such crystals got 0.5 to 4.7 times their measured values, and typically 1.2 times."], "on_the_method": {"known_error": "It leaves out defects, dopants, polarons and two-phonon scattering, and our tests, in which ten mobilities came out 0.7 to 3.2 times those measured, had no carriers as slow as these."}}, "run_times": {"this_property": ["ABINIT, PBEsol search for band valleys with its ground state (6 atoms): 5.0 min on 32 vCPUs (AMD EPYC).", "ABINIT, PBEsol DFPT electron–phonon coupling with its ground state and iterative Boltzmann mobilities (6 atoms, 4×4×4 q-mesh, k-meshes up to 24×24×24 near the band edge): 3.6 h on 60 vCPUs (Intel Xeon)."]}}